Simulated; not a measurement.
{"material": "amorphous Zn₆₆Al₃₄ oxide", "nominal_atomic_percent": {"Al": 15.67, "O": 53.92, "Zn": 30.41}, "how_its_cells_were_made": "The learned potential PET-MAD-S 1.6 cooled 6 melts of about 102 atoms (starting temperature 3100 to 3600 K) at 68 to 78 K/ps, with its pressure corrected to DFT's, to 45% of their starting temperature, and then to 300 K in a few ps. VASP, in r²SCAN+rVV10 without spin, then relaxed each glass's atoms and volume at 0 K. Springs kept the hot anions from pairing. So fast a quench leaves more disorder than a real glass has, and the composition may really crystallise or unmix.", "cell": "Number 2 of 6. One cell's values scatter about the glass's.", "atoms_in_the_cell": {"Al": 16, "O": 55, "Zn": 31}, "structure": {"method": "A learned potential's quench, last relaxed in r²SCAN+rVV10 by our DFT code.", "cubic_cell_side_angstrom": 10.773, "positions_angstrom": {"Al": [[6.6, 0.63, 2.42], [2.12, 9.46, 9.91], [0.93, 1.22, 2.39], [4.78, 7.49, 1.9], [5.09, 8.34, 9.7], [1.82, 6.58, 0.58], [0.58, 4.16, 2.12], [8.16, 1.49, 6.4], [0.08, 1.73, 5.67], [8.75, 5.95, 7.73], [7.09, 5.39, 2.78], [7.01, 4.3, 5.78], [1.72, 1.95, 10.48], [7.52, 3.22, 0.5], [3.53, 5.15, 2.9], [4.77, 2.62, 9.34]], "O": [[5.9, 0.93, 4.0], [0.47, 5.76, 1.36], [2.34, 5.55, 7.06], [4.57, 7.05, 8.69], [5.87, 7.73, 0.47], [9.25, 7.63, 7.7], [10.46, 8.49, 2.8], [9.13, 1.37, 4.85], [2.04, 4.25, 3.07], [5.68, 6.41, 2.95], [4.43, 8.98, 2.71], [7.37, 5.67, 8.8], [1.04, 2.77, 9.09], [4.68, 3.86, 2.55], [0.96, 2.59, 1.22], [3.97, 2.78, 5.4], [10.08, 9.9, 8.33], [8.72, 7.67, 0.27], [5.29, 1.26, 8.42], [9.09, 9.17, 5.03], [1.39, 8.28, 0.27], [8.9, 2.66, 10.37], [2.06, 8.79, 8.3], [8.36, 6.56, 3.26], [9.63, 1.93, 7.28], [3.41, 2.37, 10.47], [2.15, 0.09, 1.89], [8.43, 5.24, 6.12], [5.34, 0.74, 1.25], [6.09, 8.42, 5.2], [7.08, 4.06, 4.0], [0.73, 3.36, 5.81], [7.64, 2.01, 1.9], [3.57, 5.9, 4.52], [3.31, 6.47, 1.66], [2.17, 5.81, 9.87], [9.89, 4.0, 3.05], [6.3, 9.11, 8.72], [8.03, 10.42, 10.41], [3.82, 9.36, 10.38], [1.07, 0.55, 6.55], [4.23, 3.95, 8.32], [6.86, 2.66, 6.32], [7.51, 4.86, 1.17], [7.49, 9.86, 2.64], [10.13, 5.05, 8.3], [5.65, 5.3, 6.24], [0.19, 6.26, 5.22], [1.49, 8.49, 5.75], [0.97, 1.53, 4.06], [1.37, 0.28, 10.0], [4.32, 10.4, 6.09], [7.41, 0.02, 6.98], [5.98, 3.12, 10.49], [10.19, 0.4, 1.98]], "Zn": [[3.9, 10.31, 1.36], [4.65, 2.56, 1.19], [2.7, 6.95, 8.39], [2.18, 3.0, 4.59], [7.66, 8.23, 4.07], [9.15, 8.81, 9.56], [9.55, 5.31, 4.44], [9.87, 3.24, 8.82], [9.32, 10.36, 3.52], [0.93, 9.4, 1.79], [4.97, 9.93, 4.29], [5.54, 5.47, 8.28], [10.69, 8.12, 4.66], [0.44, 4.94, 6.74], [0.35, 8.45, 7.43], [5.24, 6.75, 4.97], [2.27, 4.24, 8.84], [7.43, 6.28, 10.59], [9.76, 6.97, 1.81], [9.13, 0.97, 0.5], [5.83, 9.39, 6.91], [2.46, 10.06, 6.4], [3.82, 4.46, 6.35], [6.78, 0.22, 9.03], [8.73, 9.41, 6.91], [7.42, 9.04, 0.9], [2.09, 6.68, 5.36], [8.63, 2.65, 3.47], [5.0, 1.48, 6.52], [0.34, 0.77, 8.3], [5.33, 2.77, 4.0]]}}, "density": {"method": "The volume that VASP's r²SCAN+rVV10 gave after the learned potential's quench.", "known_error": "It was 4% from the measured density (root mean square) in 45 oxide glasses and dense films.", "g_per_cm3": 4.43}, "thermal_conductivity": {"method": "Calculated by the harmonic theory of Allen and Feldman, in r²SCAN+rVV10 without spin, by our plane-wave PAW DFT code. That relaxed the cell's atoms again at its volume, to 0.003 eV/Å, and found its force constants by perturbation theory, at 500 eV and Γ. They were interpolated to 4×4×4 wavevectors, with the long-ranged forces of the Born charges. A mode's diffusivity sums its couplings to the others by the heat flux, and we gave that sum's delta function a Gaussian's standard deviation of 1.1 meV, which is four spacings of the lower half of the modes. The modes have Bose–Einstein statistics, and the structure is frozen at every temperature. Anharmonicity, the long free paths of sound waves, any electrons' heat and a film's interfaces are left out.", "known_error": "It usually reads low, and it failed its check on films. For about 55 bulk oxide glasses at room temperature, it gave a median 0.8 of the measured value, and 0.65 to 1.1 for eight in ten. About a quarter of those were measured as diffusivities, which we multiplied by our own heat capacities. For 19 oxide and nitride films the median was 0.8 too, but that range was 0.5 to 1.6, and it predicted the changes between one laboratory's films no better than assuming none. In–Zn and In–Ga–Zn oxides read 0.45 to 0.75, and no oxide of Hf or Zr could be checked. Other temperatures are nearly unchecked, and the cold values can be much lower still, as Si₃N₄'s was at 100 K.", "at_300_k_w_per_m_k": 0.744, "along_x_y_and_z_at_300_k_w_per_m_k": [0.717, 0.772, 0.744], "by_temperature_w_per_m_k": {"100 K": 0.425, "150 K": 0.553, "200 K": 0.639, "250 K": 0.7, "300 K": 0.744, "400 K": 0.8, "500 K": 0.832, "600 K": 0.851}}, "dielectric_response": {"method": "Perturbation theory in r²SCAN+rVV10 by our DFT code, on a shifted 2×2×2 mesh, with the ions' part from the harmonic modes at Γ. One soft mode can dominate that part in a cell.", "known_error": "These weren't themselves checked against measurements. In 356 oxide cells both constants were a median 2% above those of a method in VASP, whose static constant erred by about 25% against measured oxides. That one was 1.6 to 1.8 times too high for five of nine films with much La or Zr, and only 0.4 to 0.6 of the four highest measured constants, those of Nb₂O₅, SrTa₂O₆, LaLuO₃ and a bismuth borate.", "electronic_dielectric_constant": 3.36, "static_dielectric_constant": 9.88, "mean_born_charges_e": {"Al": 2.67, "O": -1.91, "Zn": 2.01}}, "run_times": ["r²SCAN+rVV10 relaxation, perturbation theory with a field and Allen–Feldman sums in our DFT code (102 atoms): 481 s on 16 vCPUs (AMD EPYC)."]}